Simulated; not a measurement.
{"step": "Al(iPr-amd)Cl2* → Al(iPr-amd)Cl* + Cl*", "abbreviations": {"iPr-amd": "N,N'-diisopropylacetamidinate, C8H17N2"}, "face": "Ni₂Al₃(10-11)", "about": "Part of a network of reactions for the thermal atomic layer deposition of Ni2Al3 on itself. The slab was cut from the crystal at rev-vdW-DF2's lattice (a = 4.023, c = 4.895 Å), and is 8.5 Å thick, with its lowest 56% of atoms held and Al outermost. In rev-vdW-DF2 it had the lowest surface energy of 27 endings of 9 low-index faces that aren't polar, each in its smallest cell, at chemical potentials midway between those of the film's equilibria with its two neighbouring solids. In rev-vdW-DF2's tests of this slab with Cl, CO and an adatom, a finer k-mesh than the energies' moved an energy of adsorption by up to 0.01 eV (0.9%), a wider cell (where the site was the same) by 0.01 eV (0.9%), and more held layers by 0.04 eV (2.9%), where the percentages are of those energies' mean size.", "method": "Plane-wave PAW DFT in our DFT code. rev-vdW-DF2 made the structures and vibrations, from starts that learned potentials proposed, and r²SCAN+rVV10, optB88-vdW and RPBE are single points on those structures. optB88-vdW is close kin to rev-vdW-DF2, so their agreement shows little, and RPBE has no dispersion, so it binds large fragments too weakly. A star marks what is adsorbed. Each fragment is alone in its cell on a clean face, where a film that grows is crowded and rough. Energies are electronic, with no zero-point energy unless they say so. The slab is Al96Ni48, with its lowest 80 atoms held, in a cell of 1.93 nm² by 27.5 Å, with a dipole correction. Its k-mesh is 2×2 shifted for structures and 3×3 for energies, which are extrapolated from a Gaussian smearing of 0.2 eV. Each energy had a search for lower electronic states. rev-vdW-DF2's also tested for a magnet, and the other methods have spin only where it found one. Wavenumbers are with the slab held still, so by the reduced mass the stretch of a bond to one of its atoms is too low, by up to about half where that atom is much the lighter. Reactants and products are each at their lowest found, and apart, from runs that aren't among those timed here. Free molecules and solids were relaxed in rev-vdW-DF2 too, in cells and meshes of their own, and each method has one cutoff for them and the slab. Atoms count as bonded within 1.22 times the sum of their covalent radii plus 0.1 Å, and hollows of different stacking aren't told apart.", "search": "The learned potential PET-MAD began 18 scans and 40 guesses with the bonds half made, and refined the lowest, which it also tried at 24 other places. Another learned potential climbed from 32 copies of the lowest tops. DFT tried 3 of the lowest paths, and a lower one may exist. Moves between sites and conformers are taken to be faster than the step. One calculator jumped between all these structures, which is the likely cause of any warning on its trajectory's energy.", "known_errors": ["Against 15 barriers of small molecules on Ru, Rh, Ir and NiAl, derived from measurements (three are those of functionals that match molecular beams, one of them RPBE), the mean absolute error was 0.41 eV (46% of the mean size) in rev-vdW-DF2, 0.50 (55%) in r²SCAN+rVV10, 0.35 (39%) in optB88-vdW and 0.16 (18%) in RPBE. On average rev-vdW-DF2 put the 7 from the gas 0.56 eV (77%) too low, the 5 splittings on the surface 0.29 eV (31%) too low and the 3 recombinations 0.28 eV (22%) too high. In rev-vdW-DF2, 29 differences between them of over 0.2 eV (0.87 on average) were 58% off, and 86% had the right sign. So rev-vdW-DF2 missed our pass mark (0.2 eV and 25%, with differences under 50% off and 85% right in sign). RPBE met it. Trends between faces are barely tested. No measured case had a halogen, a precursor or a large ligand, or was on Mo or a silicide.", "In all 26 whole reactions that were checked against tabulated enthalpies (of metal halides, carbonyls and RuO₄), all four methods put the way from the gaseous precursor to the film too far uphill, by a mean 1.6 to 1.9 eV a molecule (47% to 57% of the mean size). Their spread doesn't show this error, and how it's shared among the steps is unknown.", "A random 162 steps were searched again on PET-MAD alone, about three times as hard and from another seed. In rev-vdW-DF2 its top was over 0.1 eV lower (about 14% of a typical barrier) in 24, and that much higher in 11. Only 10 of the lower ones were converged saddles that lead to the products, and those were at most 0.5 eV lower.", "As a test of the program alone, VASP made r²SCAN+rVV10 single points on the same structures for 1099 steps of smaller fragments without spin. Its barriers differed from our DFT code's by a mean 0.004 eV (0.6% of their mean size), and by at most 0.03."], "outcome": "On the lowest proposed path DFT found no saddle, and its start relaxed straight to the products. The top is no stationary point: DFT relaxed it with its reacting coordinates held where PET-MAD's path was highest, and with springs on any other bond within the adsorbate that was about to part.", "reaction_energy_eV": {"rev-vdW-DF2": -0.89, "r²SCAN+rVV10": -0.9, "optB88-vdW": -0.86, "RPBE": -1.0, "range": "0.14 eV, 15% of their mean size (0.04 eV without RPBE)", "signs": "agree"}, "in_rev-vdW-DF2": {"apart": {"Al(iPr-amd)Cl2*": "C to 1 Al; N to 1 Al (×2)", "Al(iPr-amd)Cl*": "Al to 3 Al; C to 1 Al; N to 1 Al (×2)", "Cl*": "Cl to 2 Al"}, "along_the_path": {"top": {"eV_against_the_top_on_the_structures_mesh": 0.0, "parting_Al1–Cl29_Å": 3.1, "bonded": "Al to 3 Al; C to 1 Al; N to 1 Al (×2); Cl to 1 Al (×2)"}, "after": {"eV_against_the_top_on_the_structures_mesh": -0.44, "parting_Al1–Cl29_Å": 4.93, "bonded": "Al to 3 Al; C to 1 Al; N to 1 Al (×2); Cl to 2 Al"}}, "at_the_top": {"bonds_to_the_slab_Å": {"Al1–Al(s)": [2.43, 2.9, 3.05], "C6–Al(s)": [2.12], "N7–Al(s)": [2.06], "N18–Al(s)": [2.04], "Cl29–Al(s)": [2.25], "Cl30–Al(s)": [2.54]}, "own_bonds_Å": {"Al1–C6": 2.55, "C2–C6": 1.52, "Al1–N7": 2.02, "C6–N7": 1.55, "N7–C8": 1.5, "C8–C10": 1.53, "C8–C14": 1.52, "Al1–N18": 1.97, "C6–N18": 1.54, "N18–C19": 1.51, "C19–C21": 1.53, "C19–C25": 1.53, "Al1–Cl30": 2.41}, "bader_charge_e": "not given, as its basins were doubtful", "work_function_eV": {"clean": 3.88, "with_it": 3.59}, "largest_move_of_a_slab_atom_Å": 0.43, "wavenumbers_cm-1": "30 51 58 68 81 82 92 108 129 134 140 154 175 190 207 216 230 246 251 255 283 286 295 302 338 364 374 392 413 424 458 505 521 602 683 706 719 822 840 884 898 915 917 931 948 1029 1044 1070 1099 1101 1110 1123 1144 1160 1291 1296 1312 1328 1341 1351 1357 1361 1366 1397 1417 1421 1431 1432 1442 1443 1451 1454 1457 2867 2896 2914 2916 2926 2939 2947 2984 2984 2986 2987 3001 3005 3011 3026 3029 3066", "structure_Å": "Al1 0.00 0.00 2.00; C2 3.00 -2.03 3.18; H3 4.02 -1.65 3.09; H4 2.67 -1.89 4.22; H5 3.08 -3.11 2.99; C6 2.12 -1.40 2.10; N7 2.01 0.14 2.18; C8 2.64 0.82 3.37; H9 3.60 0.32 3.58; C10 1.75 0.75 4.61; H11 2.25 1.23 5.47; H12 1.50 -0.28 4.89; H13 0.81 1.31 4.43; C14 2.96 2.28 3.07; H15 3.41 2.76 3.96; H16 2.05 2.85 2.81; H17 3.68 2.38 2.24; N18 0.65 -1.85 2.08; C19 0.03 -2.83 3.05; H20 -0.99 -2.93 2.63; C21 0.63 -4.24 3.07; H22 0.94 -4.56 2.06; H23 -0.12 -4.95 3.44; H24 1.51 -4.31 3.72; C25 -0.15 -2.33 4.48; H26 -0.60 -1.32 4.52; H27 0.80 -2.32 5.04; H28 -0.83 -3.00 5.01; Cl29 -0.87 2.94 2.46; Cl30 -2.32 -0.19 2.63; Al(s) -0.21 0.54 -0.37; Al(s) 0.16 -2.22 0.13; Al(s) 2.37 0.84 0.28; Al(s) 2.98 -1.89 0.23; Al(s) -0.88 3.10 0.22; Al(s) -2.79 -0.24 0.13"}}, "notes": ["Whatever has over nine atoms other than H is in a wider cell than the rest. Each energy is taken against its own cell's clean slab.", "In RPBE the reactant lies above the free molecule at this structure, so that method's rates here mean little.", "No barrier was sought between the gas and its adsorbed state.", "In rev-vdW-DF2, r²SCAN+rVV10, optB88-vdW, RPBE the top lies below the reactants or the products, so the barrier is at least the rise to the higher of those."], "run_times": ["a search for a fragment's poses with the learned potential PET-MAD (174 atoms): 1,417 s on 16 vCPUs (Intel Xeon).", "a search for a step's saddles with the learned potential PET-MAD (174 atoms): 1,176 s on 16 vCPUs (Intel Xeon).", "rev-vdW-DF2 search for a saddle and its ends in our DFT code, with the learned potential PET-MAD choosing the steps (174 atoms): 5,394 s on 16 vCPUs (Intel Xeon).", "rev-vdW-DF2 relaxation of a slab in our DFT code (144 atoms): 128 s on 16 vCPUs (Intel Xeon).", "rev-vdW-DF2 single point on a slab in our DFT code, with a search for lower electronic states, 2 runs (144 atoms): 99 to 707 s each on 16 vCPUs (AMD EPYC, Intel Xeon).", "r²SCAN+rVV10 single point on a slab in our DFT code, with a search for lower electronic states, 2 runs (144 to 174 atoms): 380 to 387 s each on 16 vCPUs (Intel Xeon).", "optB88-vdW single point on a slab in our DFT code, with a search for lower electronic states, 2 runs (144 to 174 atoms): 102 to 150 s each on 16 vCPUs (AMD EPYC, Intel Xeon).", "RPBE single point on a slab in our DFT code, with a search for lower electronic states, 2 runs (144 to 174 atoms): 76 to 125 s each on 16 vCPUs (AMD EPYC, Intel Xeon).", "searches for saddles and their ends with a learned potential, and not DFT (174 atoms): 36 s on one shared H100.", "a run of our DFT code that needed more memory (174 atoms): 357 s on 16 vCPUs (AMD EPYC).", "rev-vdW-DF2 single point on a slab in our DFT code, with a search for lower electronic states (174 atoms): 296 s on 32 vCPUs (AMD EPYC).", "rev-vdW-DF2 force constants of an adsorbate by finite differences in our DFT code, 5 runs (174 atoms): 1,392 to 2,836 s each on 16 vCPUs (AMD EPYC, Intel Xeon)."]}